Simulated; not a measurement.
{"formula": "Y4SnGeN2", "space_group": "P-6m2", "property": "plasma frequency and Fermi velocity", "method": {"name": "r²SCAN", "program": "The DFT code and BoltzTraP2 26.3.1", "known_error": "In our tests on 28 metals, its plasma frequencies missed the measured ones by 13% in the median and were mostly too high, most of all in the magnets Fe and FeSn, at 1.7 and 2.6 times the measured."}, "notes": ["BoltzTraP2 interpolated the bands from 1701 irreducible k-points. The sums over the Fermi surface are at 300 K, without spin–orbit coupling. The plasma frequency is Drude's, unscreened. All electrons are taken to have one mean free path λ, which isn't calculated. Correlations that make electrons heavier are left out."], "values": {"plasma_frequency_eV": 3.69, "rms_fermi_velocity_1e5_m_per_s": 6.21, "resistivity_times_mean_free_path_1e-16_ohm_m2": 23.6, "lowest_plasma_frequency_eV": 1.26, "highest_plasma_frequency_eV": 4.43, "resistivity_times_mean_free_path_along_best_axis_1e-16_ohm_m2": 16.6, "resistivity_times_mean_free_path_along_worst_axis_1e-16_ohm_m2": 159}, "structure": {"cell": {"a": 3.543, "c": 14.726}, "sites": [["Y", "2g", 0, 0, 0.3501], ["Y", "2h", "1/3", "2/3", 0.1698], ["Sn", "1a", 0, 0, 0], ["Ge", "1d", "1/3", "2/3", 0.5], ["N", "2i", "2/3", "1/3", 0.2582]], "relaxed_in": "r²SCAN", "starting_structure": "a calculated one from the Open Quantum Materials Database"}, "ground_state": {"method": "r²SCAN", "program": "dft", "energy_above_hull_meV_per_atom": 144, "magnetic_order": "none"}, "notes_on_the_results": {"notes": ["The plasma frequency is 4.43 eV in the ab plane and 1.26 along c, with a root mean square of 3.69. On their own k-mesh, these sums have 0.27 states per eV and atom at the Fermi level.", "The resistivity times λ is 16.6 × 10⁻¹⁶ Ω m² in the ab plane and 159 along c, with a harmonic mean of 23.6."]}, "run_times": {"this_property": ["r²SCAN single point with band energies, 2 runs (8 atoms, 363 k-points): 14 s (bands at 63 k-points) and 20 s (bands at 120 k-points) on 4 vCPUs (AMD EPYC).", "r²SCAN single point with band energies, 7 runs (8 atoms, 363 k-points): from 8 s (bands at 280 k-points) to 27 s (bands at 1,701 k-points) on 16 vCPUs (AMD EPYC), summing to 1.8 min.", "BoltzTraP2, band interpolation and Boltzmann transport, 5 runs (8 atoms, 5 bands): from 5 s (63 irreducible k-points) to 32 s (1,701 irreducible k-points) on 4 vCPUs, summing to 58 s.", "Together these used 34 vCPU-minutes."]}}